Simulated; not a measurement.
{"material": "amorphous In₅₆Ge₂₃Si₂₁ oxide", "family": "amorphous oxide semiconductors", "design": {"base": "In", "second": "Ge", "second_percent": 23, "third": "Si", "third_percent": 21, "fourth": null, "fourth_percent": 0}, "nominal_atomic_percent": {"Ge": 8.46, "In": 20.59, "O": 63.24, "Si": 7.72}, "method": "One cell of this glass, which learned potentials quenched from the melt and DFT then relaxed. One cell's values scatter about the glass's. Springs kept the hot anions from pairing. So fast a quench leaves more disorder than a real glass has, and the composition may really crystallise or unmix. VASP then calculated the cells in r²SCAN+rVV10 at one k-point, without spin. A cell counts as relaxed if no force is over 0.15 eV/Å. A learned potential proposes how the ions follow a strain or a field, and directions in which it slides are pinned. That can leave one cell's modulus a fifth too high. The moduli are Voigt's averages, an upper bound. Neighbours are counted within 1.32 times the cation's usual distance to its three nearest anions, and their means are over the cations. The mean bond length averages each kind of bond's median. The formation energy is from the elements' crystals and molecules, whose runs had their own cutoff and k-meshes, with no correction. The electrons' responses are plain r²SCAN's. The spectrum is of independent electrons on a finer mesh, with the empty bands raised by HSE06's shift. Tauc's line is fitted where α is 30,000 to 200,000 per cm, and no gap is given where it ends well below the cells' lowest transitions. The index is at 633 nm, from ε∞ in a finite field, with that spectrum's dispersion.", "check_against_measurements": {"summary": "Against measurements on dense films and bulk glasses of oxides and oxynitrides, this method's mean error, and its root-mean-square error in a change, were: density 1% low and 5% (45 cases); Young's modulus 18% low and 21% (29 cases); index 1% high and 3% (34 cases); dielectric constant κ 3% low and 37% (76 cases); Tauc gap 13% low and 23% (31 cases, and 1 with no value). Over amorphous materials of all sorts, they were 1% high and 2% for 50 bond lengths, and 1% high and 13% for 53 coordination numbers. No formation energy or thermal conductivity was compared.", "properties": {"density": {"bar": "met", "least_change_taken_as_resolved": "12%"}, "Young's modulus": {"bar": "missed, with an error in a change of 21% (23% among films), against a bar of 11% and 64% for predicting no change", "least_change_taken_as_resolved": "26%"}, "refractive index": {"bar": "missed, with an error in a change of 4.1% among films, against a bar of 3.5% and 19% for predicting no change", "least_change_taken_as_resolved": "7%"}, "dielectric constant κ": {"bar": "missed, with an error in a change of 37% (45% among films), against a bar of 15% and 90% for predicting no change", "least_change_taken_as_resolved": "57%"}, "mean bond length": {"bar": "missed, with an error in a change of 2.7% among films, against a bar of 2% and 22% for predicting no change", "least_change_taken_as_resolved": "4%"}, "mean coordination number": {"bar": "missed, with an error in a change of 13% (15% among films), against a bar of 10% and 69% for predicting no change", "least_change_taken_as_resolved": "17%"}}}, "atoms_in_the_cell": {"Ge": 9, "In": 20, "O": 62, "Si": 7}, "density_g_per_cm3": 5.501, "youngs_modulus_gpa": 101.382, "mean_coordination": 5.083, "mean_bond_length_angstrom": 1.996, "formation_energy_ev_per_atom": -2.012, "static_dielectric_constant": 11.569, "refractive_index": 1.912, "bulk_modulus_gpa": 90.485, "shear_modulus_gpa": 38.6, "electronic_dielectric_constant": 3.526, "hse06_gap_between_levels_at_gamma_ev": 2.983, "failures": [], "structure_from_the_learned_potential": {"cubic_cell_side_angstrom": 10.8, "positions_angstrom": {"Ge": [[8.253, 2.725, 5.67], [10.052, 5.371, 5.327], [2.991, 9.842, 0.507], [5.742, 3.736, 1.829], [3.796, 9.481, 7.112], [3.069, 2.669, 3.258], [5.827, 0.265, 1.117], [4.975, 6.973, 2.702], [0.389, 10.258, 4.554]], "In": [[4.981, 1.93, 9.598], [8.348, 0.101, 9.871], [10.136, 7.209, 2.713], [6.622, 0.115, 7.037], [8.618, 3.621, 9.188], [2.583, 4.833, 6.194], [7.706, 6.872, 0.52], [7.736, 9.619, 3.419], [5.221, 0.779, 4.464], [5.771, 3.914, 6.517], [7.508, 5.679, 3.73], [2.556, 1.641, 6.456], [0.106, 2.449, 4.083], [2.833, 6.44, 9.436], [5.553, 8.389, 9.829], [8.58, 2.289, 1.826], [8.348, 7.615, 7.587], [10.473, 10.258, 1.561], [1.1, 7.809, 6.564], [0.398, 9.119, 9.383]], "O": [[0.798, 0.96, 5.547], [6.646, 9.964, 0.06], [8.001, 7.492, 2.596], [4.917, 4.194, 0.345], [10.009, 3.663, 5.695], [10.109, 5.021, 9.398], [9.589, 9.42, 10.718], [8.836, 6.502, 5.817], [8.903, 1.18, 6.52], [10.332, 9.639, 6.023], [6.458, 1.905, 5.812], [7.502, 7.768, 9.514], [1.019, 2.641, 10.207], [2.468, 6.503, 7.43], [2.136, 9.36, 7.644], [1.001, 7.056, 10.149], [1.904, 3.604, 4.207], [7.21, 5.06, 10.158], [0.879, 6.042, 5.391], [5.455, 5.297, 2.803], [3.21, 1.15, 4.089], [4.082, 8.273, 5.874], [3.155, 9.586, 2.246], [3.864, 3.203, 6.065], [8.459, 0.206, 1.904], [3.11, 1.811, 8.761], [1.462, 3.244, 7.464], [4.198, 0.343, 0.307], [7.211, 4.13, 4.967], [9.865, 9.227, 3.535], [10.382, 7.813, 7.968], [0.586, 0.469, 3.099], [7.867, 3.576, 7.3], [10.661, 2.756, 1.902], [8.832, 2.068, 10.506], [6.444, 7.417, 6.849], [6.658, 10.091, 5.117], [2.797, 4.4, 9.468], [4.143, 0.249, 6.374], [4.929, 6.327, 9.491], [8.822, 2.089, 4.022], [5.447, 3.802, 8.653], [5.819, 10.499, 2.734], [1.043, 8.123, 2.103], [2.476, 2.808, 1.607], [10.471, 0.138, 8.472], [6.707, 1.12, 8.836], [8.32, 9.817, 7.713], [5.154, 9.602, 8.2], [1.371, 10.279, 0.106], [5.904, 7.364, 4.213], [4.847, 2.802, 3.043], [4.693, 5.679, 5.883], [0.935, 4.884, 0.786], [9.689, 5.391, 3.569], [3.303, 7.169, 3.193], [6.16, 1.979, 0.826], [5.649, 7.534, 1.204], [1.702, 8.965, 4.521], [3.483, 8.482, 10.319], [9.7, 6.462, 0.787], [7.466, 4.039, 2.033]], "Si": [[2.308, 8.453, 3.041], [5.619, 4.904, 9.827], [2.05, 3.079, 8.991], [0.019, 5.816, 10.588], [5.298, 7.183, 5.793], [9.648, 10.689, 7.118], [1.059, 3.265, 0.915]]}}, "structure_relaxed_by_dft": {"cubic_cell_side_angstrom": 10.77, "positions_angstrom": {"Ge": [[8.219, 2.711, 5.649], [10.022, 5.351, 5.308], [2.997, 9.858, 0.505], [5.727, 3.718, 1.834], [3.786, 9.457, 7.109], [3.062, 2.649, 3.258], [5.863, 0.274, 1.132], [4.943, 6.938, 2.694], [0.373, 10.239, 4.538]], "In": [[4.946, 1.912, 9.561], [8.34, 0.089, 9.845], [10.125, 7.185, 2.717], [6.6, 0.116, 7.03], [8.604, 3.597, 9.154], [2.566, 4.824, 6.158], [7.697, 6.807, 0.523], [7.709, 9.576, 3.418], [5.197, 0.764, 4.454], [5.745, 3.901, 6.49], [7.479, 5.671, 3.72], [2.536, 1.632, 6.434], [0.095, 2.448, 4.055], [2.824, 6.424, 9.399], [5.55, 8.352, 9.815], [8.538, 2.3, 1.809], [8.333, 7.586, 7.581], [10.444, 10.245, 1.548], [1.087, 7.801, 6.53], [0.43, 9.109, 9.354]], "O": [[0.771, 0.966, 5.539], [6.638, 9.927, 0.056], [7.989, 7.474, 2.59], [4.893, 4.152, 0.338], [9.98, 3.642, 5.674], [10.094, 5.003, 9.371], [9.578, 9.375, 10.688], [8.811, 6.494, 5.798], [8.867, 1.17, 6.495], [10.301, 9.605, 6.016], [6.433, 1.897, 5.79], [7.496, 7.721, 9.496], [1.007, 2.63, 10.173], [2.456, 6.496, 7.396], [2.122, 9.343, 7.639], [1.012, 7.053, 10.13], [1.896, 3.617, 4.184], [7.187, 5.017, 10.126], [0.875, 6.044, 5.342], [5.369, 5.248, 2.821], [3.175, 1.128, 4.099], [4.067, 8.264, 5.853], [3.166, 9.584, 2.245], [3.843, 3.189, 6.026], [8.41, 0.203, 1.89], [3.076, 1.79, 8.713], [1.439, 3.253, 7.427], [4.22, 0.389, 0.318], [7.184, 4.123, 4.946], [9.836, 9.212, 3.537], [10.364, 7.79, 7.955], [0.596, 0.481, 3.077], [7.846, 3.578, 7.275], [10.621, 2.774, 1.893], [8.837, 2.051, 10.476], [6.424, 7.396, 6.843], [6.643, 10.046, 5.121], [2.797, 4.382, 9.429], [4.134, 0.252, 6.366], [4.913, 6.299, 9.454], [8.777, 2.076, 3.994], [5.418, 3.773, 8.613], [5.791, 10.439, 2.738], [1.033, 8.144, 2.084], [2.475, 2.773, 1.6], [10.452, 0.155, 8.456], [6.694, 1.129, 8.83], [8.3, 9.79, 7.718], [5.143, 9.58, 8.2], [1.379, 10.303, 0.1], [5.887, 7.346, 4.198], [4.845, 2.743, 3.04], [4.669, 5.665, 5.858], [0.971, 4.877, 0.78], [9.66, 5.362, 3.55], [3.272, 7.152, 3.18], [6.217, 1.994, 0.876], [5.64, 7.468, 1.191], [1.696, 8.952, 4.513], [3.478, 8.483, 10.295], [9.688, 6.428, 0.8], [7.452, 4.087, 2.028]], "Si": [[2.302, 8.455, 3.03], [5.594, 4.87, 9.792], [2.026, 3.071, 8.952], [0.037, 5.804, 10.56], [5.281, 7.167, 5.778], [9.622, 10.662, 7.107], [1.064, 3.254, 0.91]]}}, "run_times": ["melt and quench on the learned potential PET-MAD-S 1.6 (with VASP's single points, to correct its pressure), 6 runs (98 to 103 atoms): 3,124 to 14,329 s each on 16 vCPUs (AMD EPYC, Intel Xeon).", "r²SCAN+rVV10 relaxation in VASP, 6 runs (98 to 103 atoms): 735 to 8,930 s each on 16 vCPUs (AMD EPYC).", "r²SCAN response to a field in VASP, 4 runs (98 atoms): 1,321 to 2,398 s each on 16 vCPUs (AMD EPYC, Intel Xeon).", "r²SCAN+rVV10 force constants in VASP, 4 runs (98 atoms): 1,177 to 2,237 s each on 16 vCPUs (AMD EPYC).", "r²SCAN+rVV10 elastic constants in VASP, 6 runs (98 to 103 atoms): 2,263 to 3,655 s each on 16 vCPUs (AMD EPYC).", "HSE06 levels in VASP, 4 runs (98 atoms): 167 to 354 s each on 16 vCPUs (AMD EPYC, Intel Xeon).", "r²SCAN optical spectrum in VASP, 4 runs (98 atoms): 1,367 to 2,161 s each on 16 vCPUs (AMD EPYC, Intel Xeon)."]}